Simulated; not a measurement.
{"formula": "MnNi4Pt4", "space_group": "I4/mmm", "property": "magnetic ground state among collinear orders", "method": {"name": "r²SCAN", "program": "dft", "known_error": "On metals of V to Ni other than oxides and halides in our tests, it told rightly whether a magnet has a net moment or is an antiferromagnet in 82 of 96, made strong magnets' net moments 14% too large on average, and gave moments to 13 of 22 that have no magnetic order. Its competing phases and elements may have used any of our builds. Put on one zero, their energies agreed within 0.13 meV per atom in nine of ten, but about one magnetic run in fifty ended in another state."}, "notes": ["The moments are spins alone, and a site's is that within a sphere whose radius is about 0.4 of its atom's shortest bond.", "The values with spin–orbit coupling rest on a further run, with no atom moved and the spins started along c. All the others leave it out.", "Moments that are too large can reverse the polarisation's sign, as they do in iron.", "In our tests r²SCAN made most magnetic metals' net moments too large, a few by over half. A weak moment can be several times too large, and even a large one may not be real."], "caution": "Some of these results are doubtful; see the notes after them.", "values": {"magnetic_order": "ferromagnetic", "kind_of_order_is_decided_in_this_method": true, "net_moment_μB_per_formula_unit": 8.23, "magnetisation_T": 0.81, "site_moments_μB": {"Mn": 3.69, "Ni": 0.91, "Pt": 0.3}, "spin_polarisation_at_fermi_level_percent": -47, "with_spin_orbit": {"sizes_of_spin_moments_μB": {"Mn": 3.67, "Ni": 0.87, "Pt": 0.27}, "net_spin_moment_μB_per_formula_unit": 7.96}, "without_it_on_the_same_k_points": {"sizes_of_spin_moments_μB": {"Mn": 3.68, "Ni": 0.91, "Pt": 0.29}, "net_spin_moment_μB_per_formula_unit": 8.18}, "list_of_orders": [{"order": "parallel spins", "energy_meV_per_magnetic_atom": 0}, {"order": "spins opposed in none of the Mn–Mn pairs at 3.77 Å and 1/4 at 5.91 Å", "energy_meV_per_magnetic_atom": 15.3}, {"order": "spins opposed in none of the Mn–Mn pairs at 3.77 Å and all at 5.91 Å", "energy_meV_per_magnetic_atom": 28}, {"order": "spins opposed in none of the Mn–Mn pairs at 3.77 Å and half at 5.91 Å", "energy_meV_per_magnetic_atom": 29}, {"order": "spins opposed in all of the Mn–Mn pairs at 3.77 Å and half at 5.91 Å", "energy_meV_per_magnetic_atom": 83}]}, "structure": {"cell": {"a": 7.923, "c": 3.772}, "sites": [["Mn", "2a", 0, 0, 0], ["Ni", "8h", 0.336, 0.336, 0], ["Pt", "8i", 0.3213, 0, 0]], "relaxed_in": "r²SCAN", "starting_structure": "a calculated one from the Alexandria database"}, "ground_state": {"method": "r²SCAN", "program": "dft", "energy_above_hull_meV_per_atom": 34}, "notes_on_the_results": {"notes": ["By their coarse meshes of k-points, the list's energies can be several meV off.", "The polarisation is averaged over about 0.1 eV, and is negative since it favours the minority spin.", "This is the lowest state found from six collinear starts. The list's distances and energies, per Mn or Ni atom, are from rougher runs with fewer k-points, on the structure relaxed from parallel spins. With the two compared states relaxed and with the full k-points, the best other state of short period (spins opposed in none of the pairs at 3.77 Å and all at 5.91 Å) lies 29 meV per Mn or Ni atom higher. An order that turns over less often, as with two layers up and two down, or unevenly, as with one spin in four, lies closer to parallel spins, at +15.3 meV per Mn or Ni atom in the rougher runs, but isn't counted as the best other state. The list leaves out further states, from +84 up."]}}